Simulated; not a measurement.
{"formula": "Ba3Lu2O7", "space_group": "I4/mmm", "property": "optical response and colour of a metal", "method": {"name": "r²SCAN", "program": "dft", "known_error": "In our tests on 21 metals, its reflectance near 633 nm missed the measured one by 4 percentage points in the median, but by 19 to 28 in copper, TiN and AuAl₂, and in an earlier test by 38 in VN."}, "notes": ["The spectrum is that of independent particles, without local fields or spin–orbit coupling. The free electrons' damping isn't calculated, but taken as 0.1 eV. The transitions between bands are smeared by 0.1 eV, and their lifetimes, which would smooth peaks and dips, are left out.", "A reflectance is a flat surface's at normal incidence, and the colour is that of its mirror reflection in daylight. They and ε are means over polarisations. The film is free-standing and has that mean ε, and the sunlight is AM1.5G. The sphere is far smaller than the wavelength, and a value for a range is a mean over photon energy. The dip is the lowest clear local minimum from 390 to 750 nm, and its place is only rough.", "These are the figures of the magnetic order that is given, and can change much with that order. The plasma energy and colour can be far off if the moments are false.", "The lowest plasmon is taken as the first energy at which ε₁ rises through zero with an ε₂ under 2, or under 5 if that zero is sharp. The strongest peak of energy loss can lie far higher.", "The remaining notes are on the crystal's structure and ground state.", "Without a U, r²SCAN can turn an insulating oxide or halide with moments into a metal.", "r²SCAN can give a metal moments that are too large, or that the real one lacks, and can choose the wrong order."], "caution": "Some of these results are doubtful; see the notes after them.", "values": {"unscreened_plasma_energy_of_free_electrons_eV": 2.11, "least_unscreened_plasma_energy_over_polarisations_eV": 0.4, "polarisation_of_plasmon_and_onset": "across c", "lowest_plasmon_eV": 1.46, "interband_onset_eV": null, "width_of_clear_window_above_plasmon_eV": 0.0, "reflectance_percent": {"450 nm": 2, "550 nm": 10, "633 nm": 38, "650 nm": 40}, "permittivity_at_633_nm": {"ε1": -0.73, "ε2": 1.1}, "dip_in_reflectance": {"wavelength_nm": 460, "reflectance_percent": 2}, "interband_ε2": {"0.5 eV": 17, "0.75 eV": 14, "1 eV": 8.6, "1.25 eV": 5.0, "1.5 eV": 3.2, "2 eV": 0.82, "3 eV": 0.08, "5 eV": 0.03}, "plasmonic_quality_−ε1/ε2_at_633_nm": 0.69, "colour_CIELAB": {"L*": 46, "a*": 24, "b*": 44, "C*": 50}, "sunlight_absorbed_by_an_opaque_piece_percent": 65, "daylight_through_a_10_nm_film_percent": 94, "width_of_hyperbolic_range_eV": 0.03, "absorption_of_a_small_sphere_in_water_um2_per_um3": {"400 to 700 nm": 14, "700 to 1350 nm": 24}, "mean_interband_ε2_from_800_to_2500_nm": 9.2}, "structure": {"cell": {"a": 4.283, "c": 21.842}, "sites": [["Ba", "2a", 0, 0, 0], ["Ba", "4e", 0, 0, 0.1843], ["Lu", "4e", 0, 0, 0.4019], ["O", "2b", 0, 0, 0.5], ["O", "4e", 0, 0, 0.3031], ["O", "8g", 0, 0.5, 0.0976]], "relaxed_in": "r²SCAN", "starting_structure": "a calculated one from the Alexandria database"}, "ground_state": {"method": "r²SCAN", "program": "dft", "energy_above_hull_meV_per_atom": 71, "magnetic_order": "ferromagnetic", "kind_of_order_is_decided_in_this_method": false}, "notes_on_the_results": {"notes": ["The free electrons' plasma energy is 2.11 eV (2.6 across c and 0.4 along c). The plasmon is given for light polarised across c, where the crystal conducts best. With the transitions between bands, the lowest plasmon lies at 1.46 eV, where that polarisation's ε₁ rises through zero and ε₂, with the free electrons' part, is 1.9. By axis, the lowest plasmons are: 1.46 eV across c and 2.46 eV along c.", "For light polarised across c, the ε₂ of the transitions between bands is already over 1 at 0.3 eV, the lowest energy that is looked at, so no onset is given. But it falls under 1 higher up. Counting only energies below 5 eV, it stays there longest from 2.00 eV, and that stretch ends at 5.82 eV. It is over 1 at the plasmon, so no clear window, in which it would stay under 1, opens there.", "At 633 nm, by axis, ε is 0.00 + 1.3i across c and −2.2 + 0.55i along c. Depending on the polarisation, it reflects 18% across c and 80% along c, a contrast of 62 points.", "Between 0.5 and 5 eV, a small sphere of it in water absorbs with its most prominent peak at 1.88 eV, where its cross-section for each volume is 85 μm² per μm³ and ε is −3.2 + 0.86i for the polarisation that absorbs most. The sphere's plasmon needs ε₁ near −3.5 and a small ε₂.", "From 1.96 eV to 2.45 eV, ε₁ is negative for one polarisation and positive for another, and that is the widest of several such stretches. But to count as hyperbolic it has to be larger in size than ε₂ in both, and no such range is 0.05 eV wide. Within that stretch it comes nearest at 2.11 eV, where ε is 0.64 + 0.45i across c and −0.88 + 0.68i along c.", "Along the direction that has next to no free electrons, ε₁ is negative near 1.7 eV, just above a strong transition between bands. Local fields would move that resonance up, and its lifetime, which the smearing here gives no far tail, would weaken it. So a contrast, a colour or a hyperbolic range that rests on it is unreliable.", "The remaining notes are on the crystal's structure and ground state.", "The magnetic order is undecided, since the lowest states are too close to rank with confidence.", "Its largest moments lie on anions, and r²SCAN could have missed a gap that needs a distortion, or an order of the orbitals or charges."]}, "run_times": {"this_property": ["r²SCAN single point with independent-particle optics (12 atoms, 512 k-points, 85 empty bands, spin-polarised): 16 min on 16 vCPUs (AMD EPYC)."]}}